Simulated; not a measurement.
{"formula": "GeSi", "space_group": "F-43m", "property": "a dopant's or impurity's charge states, levels and formation energy", "of": {"defect": "Ir on Si's site"}, "series": ["Guests on Si's site in GeSi (F-43m)", "Ir on Si's site in different crystals"], "results": {"r²SCAN": {"method": {"name": "r²SCAN supercell at one k-point, searched from several starting structures in PBEsol, corrected for its size, and set against HSE06's band edges, with the energies of the states that are stable or nearly so from a larger supercell of 128 atoms at four k-points", "program": "VASP 6.6.1 for the supercells and the alignment of the band edges, and our DFT code for the host's permittivities, gap in HSE06 and competing phases, with our own scripts for the search, the relaxations and the size correction", "known_error": "As it's run here, against 33 measured levels of 4d and 5d metals on a site (21 in Si or Ge), this method was 0.18 eV off on average, or 14% of the gap (35% at worst), and mostly too high, where guessing mid-gap is 26% off. Any that it didn't find in the gap (5) count as at its edge. That passed our mark. The tests of the method as it's run here weren't blind: the calculation, and our rules for which values count, were refined after results on those cases had been seen, though nothing was fitted to them. Formation energies were checked only for 8 interstitial 3d metals in Si, and were 0.43 eV (16%) from measured ones on average, and mostly too low.", "formation_energies": "They are VASP's, all raised by 0.06 eV, which is our DFT code's difference from it on single points at a charge of 0, each with its own elements. That is because VASP's PAW files here are lighter."}, "values": {"host_band_gap_in_HSE06_eV": 1.09, "stable_charges": [1, 0, -1], "transition_levels": [{"charges": "+1/0", "above_valence_band_eV": 0.46, "below_conduction_band_eV": 0.63}, {"charges": "0/-1", "above_valence_band_eV": 0.91, "below_conduction_band_eV": 0.19}], "formation_energy_with_fermi_level_at_valence_band_top_eV": {"+1": 2.45, "0": 2.91, "-1": 3.82, "-2": 5.3}, "formation_energy_with_fermi_level_in_mid_gap_eV": 2.91, "growth_for_these_energies": {"favours_the_defect": "most", "chemical_potentials_from_elements_at_0_K_eV": {"Ir": -1.78, "Si": 0.0}, "in_equilibrium_with": ["the phases into which the crystal would decompose, in its place", "elemental Si", "solid Ir₃Si₅ from the Materials Project"]}, "unpaired_electrons": {"+1": 0, "0": 1, "-1": 0}, "capture_of_a_carrier": {"check_of_the_relaxation_energy": {"method": "r²SCAN in VASP, on its own structures, corrected for each cell's size", "in_the_first_supercell_at_one_k_point_eV": 0.15, "in_128_atoms_with_four_k_points_eV": 0.04, "note": "If the defect's level is nearly degenerate, those four can hide a real Jahn–Teller distortion, and that cell's value may itself be too low."}, "doubt": "In r²SCAN a larger supercell with four k-points makes the relaxation energy 73% lower. If the defect's level is nearly degenerate, those four can hide a real Jahn–Teller distortion, and that cell's value may itself be too low. Neither cell's value is known to be right. This capture's own is the first cell's, so it and the distance, Huang–Rhys factor, barrier and emission that go with it can't be trusted. The zero-phonon line doesn't depend on it.", "charge_before": 1, "captures": "electron", "zero_phonon_line_eV": 0.63, "relaxation_energy_eV": 0.15, "mean_phonon_energy_meV": 28, "huang_rhys_factor": null, "classical_barrier_to_nonradiative_capture_eV": null, "emission_peak_if_radiative_eV": null, "emission_width_at_300_K_eV": null}}, "bader_charges": {"method": "Bader's partition of r²SCAN's density in our DFT code, on VASP's structures and spins, in units of e. They are usually much smaller than formal charges.", "by_the_cell's_charge": {"+1": {"guest": -0.66, "atom_that_it_replaces": 0.35, "nearest_neighbours": [{"element": "Ge", "count": 4, "mean_charge": -0.04, "in_the_perfect_crystal": -0.35}]}, "0": {"guest": -0.73, "atom_that_it_replaces": 0.35, "nearest_neighbours": [{"element": "Ge", "count": 4, "mean_charge": -0.04, "in_the_perfect_crystal": -0.35}]}, "−1": {"guest": -0.79, "atom_that_it_replaces": 0.35, "nearest_neighbours": [{"element": "Ge", "count": 4, "mean_charge": -0.03, "in_the_perfect_crystal": -0.35}]}}}, "second_code": {"method": "Our DFT code repeated the stable states in r²SCAN as single points on VASP's structures and spins, with its own PAW files and its own energies of the elements. It then searched each for a lower electronic state, with the spin free and the atoms held. The structures, the band edges, any change in a larger supercell and any hydrogen-like estimate are taken from the first calculation, so those aren't checked.", "levels_above_valence_band": {"(+1/0)": {"VASP_eV": 0.46, "dft_eV": 0.46, "difference_as_percent_of_the_gap": 0.1}, "(0/−1)": {"VASP_eV": 0.91, "dft_eV": 0.91, "difference_as_percent_of_the_gap": 0.0}}, "formation_energy_from_the_elements_in_mid_gap": {"VASP_eV": 1.07, "dft_eV": 1.13, "difference_as_percent": 5.6}, "search_by_charge": {"+1": "It found no state more than 0.05 eV lower.", "0": "It found no state more than 0.05 eV lower.", "−1": "It found no state more than 0.05 eV lower."}}, "g0w0": {"method": "Our DFT code ran G₀W₀ from r²SCAN, without spin–orbit coupling, on the host's own cell, with a k-mesh of 4×4×4, and on the defect's closed shells, with the supercell's 54 sites and one k-point. A closed shell's quasiparticle gives the level with the atoms held, and our own code corrects that for the cell's size, taking its charge as a point. VASP's energy of the relaxation that follows is added where an electron leaves, and subtracted where one arrives. A level that takes several electrons at once is the mean of its steps. These levels weren't converged in the cell's size or checked against measurements, and a d or f level can depend strongly on the functional from which G₀W₀ starts.", "host's_gap_eV": 1.18, "levels": {"(+1/0)": {"r²SCAN's_level_as_percent_of_HSE06's_gap": 42, "G₀W₀'s_level_above_its_valence_band_eV": 0.5, "as_percent_of_its_gap": 42, "steps": [{"from_charge": 1, "to_charge": 0, "G₀W₀'s_level_with_the_atoms_held_eV": 0.44, "r²SCAN's_relaxation_energy_eV": 0.15, "change_in_a_larger_supercell_eV": 0.21}]}, "(0/−1)": {"r²SCAN's_level_as_percent_of_HSE06's_gap": 83, "G₀W₀'s_level_above_its_valence_band_eV": 0.98, "as_percent_of_its_gap": 84, "steps": [{"from_charge": -1, "to_charge": 0, "G₀W₀'s_level_with_the_atoms_held_eV": 0.56, "r²SCAN's_relaxation_energy_eV": 0.21, "change_in_a_larger_supercell_eV": 0.22}]}}}}, "HSE06": {"method": {"name": "HSE06 supercell at one k-point, with the atoms relaxed from where r²SCAN left them after a search in PBEsol, and corrected for its size, with r²SCAN's changes of energy in a larger supercell of 128 atoms at four k-points", "program": "Our DFT code, after the semilocal runs in VASP 6.6.1, with our own scripts for the search, the relaxations and the size correction", "known_error": "As it's run here, against 33 measured levels of 4d and 5d metals on a site (21 in Si or Ge), this method was 0.12 eV off on average, or 10% of the gap (32% at worst), and mostly too high, where guessing mid-gap is 26% off. Any that it didn't find in the gap (6) count as at its edge. That passed our mark. The tests of the method as it's run here weren't blind: the calculation, and our rules for which values count, were refined after results on those cases had been seen, though nothing was fitted to them."}, "values": {"host_band_gap_eV": 1.09, "stable_charges": [1, 0, -1], "transition_levels": [{"charges": "+1/0", "above_valence_band_eV": 0.42, "below_conduction_band_eV": 0.67}, {"charges": "0/-1", "above_valence_band_eV": 0.82, "below_conduction_band_eV": 0.27}], "capture_of_a_carrier": {"check_of_the_relaxation_energy": {"method": "r²SCAN in VASP, on its own structures, corrected for each cell's size", "in_the_first_supercell_at_one_k_point_eV": 0.15, "in_128_atoms_with_four_k_points_eV": 0.04, "note": "If the defect's level is nearly degenerate, those four can hide a real Jahn–Teller distortion, and that cell's value may itself be too low."}, "doubt": "In r²SCAN a larger supercell with four k-points makes the relaxation energy 73% lower. If the defect's level is nearly degenerate, those four can hide a real Jahn–Teller distortion, and that cell's value may itself be too low. Neither cell's value is known to be right. This capture's own is the first cell's, so it and the distance, Huang–Rhys factor, barrier and emission that go with it can't be trusted. The zero-phonon line doesn't depend on it.", "charge_before": 1, "captures": "electron", "zero_phonon_line_eV": 0.67, "relaxation_energy_eV": 0.18, "mean_phonon_energy_meV": 29, "huang_rhys_factor": null, "classical_barrier_to_nonradiative_capture_eV": null, "emission_peak_if_radiative_eV": null, "emission_width_at_300_K_eV": null}}}, "DD-RSH-CAM": {"method": {"name": "DD-RSH-CAM supercell at one k-point, with the atoms relaxed from where r²SCAN left them after a search in PBEsol, and corrected for its size, with r²SCAN's changes of energy in a larger supercell of 128 atoms at four k-points", "program": "Our DFT code, after the semilocal runs in VASP 6.6.1, with our own scripts for the search, the relaxations and the size correction", "known_error": "As it's run here, against 31 measured levels of 4d and 5d metals on a site (21 in Si or Ge), this method was 0.17 eV off on average, or 13% of the gap (32% at worst), and mostly too high, where guessing mid-gap is 25% off. Any that it didn't find in the gap (6) count as at its edge. That passed our mark. It gave no value for 2 more. The tests of the method as it's run here weren't blind: the calculation, and our rules for which values count, were refined after results on those cases had been seen, though nothing was fitted to them."}, "values": {"host_band_gap_eV": 1.01, "stable_charges": [1, 0, -1], "transition_levels": [{"charges": "+1/0", "above_valence_band_eV": 0.42, "below_conduction_band_eV": 0.59}, {"charges": "0/-1", "above_valence_band_eV": 0.78, "below_conduction_band_eV": 0.23}], "capture_of_a_carrier": {"check_of_the_relaxation_energy": {"method": "r²SCAN in VASP, on its own structures, corrected for each cell's size", "in_the_first_supercell_at_one_k_point_eV": 0.15, "in_128_atoms_with_four_k_points_eV": 0.04, "note": "If the defect's level is nearly degenerate, those four can hide a real Jahn–Teller distortion, and that cell's value may itself be too low."}, "doubt": "In r²SCAN a larger supercell with four k-points makes the relaxation energy 73% lower. If the defect's level is nearly degenerate, those four can hide a real Jahn–Teller distortion, and that cell's value may itself be too low. Neither cell's value is known to be right. This capture's own is the first cell's, so it and the distance, Huang–Rhys factor, barrier and emission that go with it can't be trusted. The zero-phonon line doesn't depend on it.", "charge_before": 1, "captures": "electron", "zero_phonon_line_eV": 0.59, "relaxation_energy_eV": 0.17, "mean_phonon_energy_meV": 29, "huang_rhys_factor": null, "classical_barrier_to_nonradiative_capture_eV": null, "emission_peak_if_radiative_eV": null, "emission_width_at_300_K_eV": null}}}}, "agreement": "The functionals r²SCAN, HSE06 and DD-RSH-CAM agree that this defect can turn positive (a donor level) or negative (an acceptor level), and that it is stable at a charge of +1, 0 and −1. A level counts here however deep it is, and needn't dope the crystal. Of the levels that can be compared, (0/−1) differs most: r²SCAN, HSE06 and DD-RSH-CAM put it 83%, 75% and 77% of the way up their gaps, and differ by 8% of the gap. These results aren't independent: the hybrids start from r²SCAN's structures and spins, or from each other's, and try no other charge, and r²SCAN takes HSE06's band edges.", "formation_energy_from_the_elements_in_mid_gap": {"about": "The guest comes from its element at 0 K, and any atom that it replaces returns to its own, so no compound limits their chemical potentials. The Fermi level is in the middle of HSE06's gap, and each method has its own lowest charge there. The elements have r²SCAN's structures and magnetic orders in each method, but for weak moments and moves worth under 0.05 eV, and any change that r²SCAN found in a larger supercell is added in each. Unless it's noted otherwise, the r²SCAN and rev-vdW-DF2 values are VASP's, shifted by our DFT code's difference from it on single points in r²SCAN. The HSE06 value comes from the same code and supercells as its levels, with no dispersion forces. The rev-vdW-DF2 value comes from single points in VASP on r²SCAN's structures and spins, at each charge within 0.5 eV of the lowest in r²SCAN. HSE06's and rev-vdW-DF2's formation energies haven't been checked against measurements. HSE06's value rests on elemental Ir, and a hybrid is poorly suited to a metal with partly filled d bands.", "r²SCAN": {"program": "VASP, shifted towards our DFT code", "charge": 0, "energy_eV": 1.13}, "HSE06": {"program": "our DFT code", "charge": 0, "energy_eV": 1.18, "by_charge_with_fermi_level_at_valence_band_top_eV": {"+1": 0.76, "0": 1.18, "−1": 1.99}}, "rev-vdW-DF2": {"program": "VASP, shifted towards our DFT code", "charge": 0, "energy_eV": 1.25}, "agreement": {"on_the_sign": "they agree", "spread_eV": 0.12, "spread_as_percent_of_the_mean_size": 10}}, "explaining_quantities": {"about": "These are for the first supercell, and the charges that came out stable, except those whose energy is only an estimate. Each functional relaxes from the last one's structure, and stops once it's predicted to gain under 8 meV more (16 in r²SCAN, after its first step), so distances may be a few hundredths of an Å off its own minimum, or still the last one's. One k-point can split bonds that should be equal, by as much as 6% for a soft centre in a narrow gap, and so a splitting of that size doesn't show a real distortion. A guest's move off its site may be false too. Orbitals are Kohn–Sham ones at the supercell's one k-point, which misses the band edges, and count from that functional's own valence-band top with no correction for the cell's charge, so they aren't transition levels. The nearest atoms needn't all be bonded.", "host_band_edges_on_r²SCAN's_structure_with_the_mean_potentials_aligned": {"r²SCAN": {"valence_band_top_eV": 0.0, "conduction_band_bottom_eV": 0.78}, "HSE06": {"valence_band_top_eV": -0.21, "conduction_band_bottom_eV": 0.89}}, "host_static_permittivity_in_r²SCAN_principal_values": [13.0, 13.0, 13.0], "r²SCAN": {"moments_and_shares": "within VASP's atomic spheres", "nearest_atoms_of_the_replaced_atom_Å": {"Ge": [2.4, 2.4, 2.41, 2.4]}, "by_charge": {"+1": {"no_atom_moved_in_this_functional": true, "nearest_atoms_Å": {"Ge": [2.39, 2.39, 2.39, 2.39]}, "guest_off_its_site_Å": 0.08, "largest_move_of_a_host_atom_Å": 0.06, "the_cell's_moment_μB": 0, "highest_filled_orbital": {"eV": -0.42, "percent_on_the_guest": 6}, "lowest_empty_orbital": {"eV": 0.28, "percent_on_the_guest": 43}}, "0": {"no_atom_moved_in_this_functional": true, "nearest_atoms_Å": {"Ge": [2.37, 2.37, 2.38, 2.38]}, "guest_off_its_site_Å": 0.06, "largest_move_of_a_host_atom_Å": 0.11, "the_cell's_moment_μB": 1, "moment_on_the_guest_μB": 0.29, "highest_filled_orbital": {"eV": -0.01, "percent_on_the_guest": 39}, "lowest_empty_orbital": {"eV": 0.52, "percent_on_the_guest": 44}}, "-1": {"nearest_atoms_Å": {"Ge": [2.34, 2.36, 2.37, 2.37]}, "guest_off_its_site_Å": 0.22, "largest_move_of_a_host_atom_Å": 0.24, "the_cell's_moment_μB": 0, "highest_filled_orbital": {"eV": 0.2, "percent_on_the_guest": 41}, "lowest_empty_orbital": {"eV": 1.05, "percent_on_the_guest": 38}}}}, "HSE06": {"moments_and_shares": "Hirshfeld's and Voronoi's, in our DFT code", "nearest_atoms_of_the_replaced_atom_Å": {"Ge": [2.4, 2.4, 2.41, 2.4]}, "by_charge": {"+1": {"nearest_atoms_Å": {"Ge": [2.41, 2.41, 2.41, 2.41]}, "guest_off_its_site_Å": 0.07, "largest_move_of_a_host_atom_Å": 0.05, "the_cell's_moment_μB": 0, "highest_filled_orbital": {"eV": -0.49, "percent_on_the_guest": 3}, "lowest_empty_orbital": {"eV": 0.7, "percent_on_the_guest": 29}}, "0": {"nearest_atoms_Å": {"Ge": [2.38, 2.39, 2.39, 2.4]}, "guest_off_its_site_Å": 0.06, "largest_move_of_a_host_atom_Å": 0.11, "the_cell's_moment_μB": 1, "moment_on_the_guest_μB": 0.37, "highest_filled_orbital": {"eV": -0.02, "percent_on_the_guest": 25}, "lowest_empty_orbital": {"eV": 0.93, "percent_on_the_guest": 29}}, "-1": {"nearest_atoms_Å": {"Ge": [2.34, 2.35, 2.37, 2.37]}, "guest_off_its_site_Å": 0.27, "largest_move_of_a_host_atom_Å": 0.26, "the_cell's_moment_μB": 0, "highest_filled_orbital": {"eV": 0.01, "percent_on_the_guest": 23}, "lowest_empty_orbital": {"eV": 1.38, "percent_on_the_guest": 23}}}}, "DD-RSH-CAM": {"moments_and_shares": "Hirshfeld's and Voronoi's, in our DFT code", "nearest_atoms_of_the_replaced_atom_Å": {"Ge": [2.4, 2.4, 2.41, 2.4]}, "by_charge": {"+1": {"nearest_atoms_Å": {"Ge": [2.4, 2.4, 2.4, 2.4]}, "guest_off_its_site_Å": 0.08, "largest_move_of_a_host_atom_Å": 0.06, "the_cell's_moment_μB": 0, "highest_filled_orbital": {"eV": -0.47, "percent_on_the_guest": 3}, "lowest_empty_orbital": {"eV": 0.67, "percent_on_the_guest": 27}}, "0": {"no_atom_moved_in_this_functional": true, "nearest_atoms_Å": {"Ge": [2.37, 2.37, 2.38, 2.38]}, "guest_off_its_site_Å": 0.06, "largest_move_of_a_host_atom_Å": 0.11, "the_cell's_moment_μB": 1, "moment_on_the_guest_μB": 0.36, "highest_filled_orbital": {"eV": -0.03, "percent_on_the_guest": 23}, "lowest_empty_orbital": {"eV": 0.87, "percent_on_the_guest": 27}}, "-1": {"nearest_atoms_Å": {"Ge": [2.33, 2.34, 2.36, 2.36]}, "guest_off_its_site_Å": 0.28, "largest_move_of_a_host_atom_Å": 0.27, "the_cell's_moment_μB": 0, "highest_filled_orbital": {"eV": -0.03, "percent_on_the_guest": 21}, "lowest_empty_orbital": {"eV": 1.33, "percent_on_the_guest": 21}}}}}, "structure": {"host": {"relaxed_in": "r²SCAN", "relaxed_by": "our DFT code", "cell": {"a": 5.547}, "sites": [["Ge", "4a", 0, 0, 0], ["Si", "4c", 0.25, 0.25, 0.25]], "starting_structure": "a calculated one from the Materials Project"}, "defect_in_r²SCAN": {"supercell_vectors_Å": [[-8.32, 0.0, 8.32], [0.0, 8.32, 8.32], [-8.32, 8.32, 0.0]], "the_16_nearest_atoms_from_the_guest_by_charge_Å": {"+1": [["Ge", 1.35, -1.43, 1.35], ["Ge", -1.35, -1.44, -1.35], ["Ge", -1.4, 1.33, 1.41], ["Ge", 1.41, 1.33, -1.41], ["Si", -2.78, 2.71, -0.02], ["Si", -0.02, 2.71, -2.79], ["Si", 2.8, 2.7, 0.04], ["Si", 0.04, 2.7, 2.8], ["Si", -2.77, -0.09, -2.77], ["Si", 2.78, -0.09, 2.77], ["Si", -2.78, -0.11, 2.79], ["Si", 2.79, -0.11, -2.78], ["Si", 0.04, -2.85, -2.76], ["Si", -0.03, -2.84, 2.76], ["Si", -2.76, -2.85, 0.04], ["Si", 2.77, -2.84, -0.03]], "0": [["Ge", -1.42, -1.23, -1.43], ["Ge", 1.41, -1.26, 1.42], ["Ge", 1.34, 1.41, -1.37], ["Ge", -1.37, 1.41, 1.34], ["Si", 2.76, -2.69, 0.0], ["Si", -2.77, -2.69, -0.01], ["Si", -0.01, -2.69, -2.77], ["Si", 0.01, -2.7, 2.77], ["Si", 2.76, 0.02, -2.78], ["Si", -2.78, 0.02, 2.77], ["Si", 2.76, 2.81, 0.0], ["Si", 0.0, 2.81, 2.77], ["Si", -2.78, 2.81, -0.02], ["Si", 2.8, 0.06, 2.8], ["Si", -0.01, 2.81, -2.78], ["Si", -2.82, 0.07, -2.82]], "-1": [["Ge", -1.49, -0.98, -1.51], ["Ge", 1.48, -1.05, 1.5], ["Ge", 1.27, 1.5, -1.32], ["Ge", -1.32, 1.5, 1.28], ["Si", -2.79, -2.49, -0.06], ["Si", 2.77, -2.51, 0.05], ["Si", -0.07, -2.49, -2.8], ["Si", 0.05, -2.52, 2.78], ["Si", 2.74, 0.18, -2.77], ["Si", -2.77, 0.18, 2.75], ["Si", 2.73, 2.94, -0.02], ["Si", -0.02, 2.95, 2.74], ["Si", 2.84, 0.26, 2.84], ["Si", -2.77, 2.94, -0.01], ["Si", -0.02, 2.94, -2.77], ["Si", -2.88, 0.26, -2.88]]}}}, "notes": {"on all the methods": ["Charges from +1 to −3 were calculated, in a supercell of 54 atoms whose images lie 11.8 Å apart. There, at one mean-value k-point, away from Γ, VASP relaxed 44 defect structures with PBEsol, and then, with r²SCAN, the best at each charge that the defect held. A relaxation stops, often at its first step in the second functional, once it is predicted to gain under 4 meV more in the first or 8 meV in the second (16 after its first step), and that gain is counted. One that runs out of steps may have up to 50 meV left. The size correction (after Kumagai and Oba) uses a static permittivity of 13.0. Of the structures in PBEsol, 24 began from random distortions, at charges of +1, 0, −1 and −2. Where PBEsol left other forms near the best there, the lowest few were relaxed in r²SCAN too. Of the forms from PBEsol, the best with the guest on its site was also relaxed in r²SCAN, however high it lay, at −3. That stage found no clearly lower state that is counted.", "Only the nearest neighbours are listed, so longer bonds may be left out.", "Every value leaves out spin–orbit coupling, which in r²SCAN narrows the host's gap by 0.06 eV (7%). It is strong in the 5d shell of Ir, so any level or spin that involves that shell is less sure.", "The host was relaxed with its symmetry kept. On a coarser k-mesh that both codes took, VASP's gap with the supercell's PAW files differs from our DFT code's in HSE06 by +0.009 eV (+0.9%), and in DD-RSH-CAM by +0.058 eV (+5.8%). The conduction-band bottom is set by our DFT code's gap, so depths below it from VASP's cells would change by as much against VASP's own.", "DD-RSH-CAM's share of exact exchange comes from the electronic permittivity in r²SCAN, and wasn't made self-consistent. Fitted to the screening in the random-phase approximation on r²SCAN's bands, its inverse range is 1.22 Å⁻¹.", "The search can still miss a lower structure. In 91 settled defects of a random sample, twelve further random starting structures at each charge that they held lowered the least energy at some Fermi level by over 0.1 eV in 11, in r²SCAN's first supercell. The median of those falls was 0.4 eV (17% of the gap), and the largest 1.9 eV. Counting unstable charges too, 27 of 424 states fell by over 0.1 eV. This record's values include no such further random structures.", "To scale any error here, 0.1 eV is 9.1% of this crystal's gap in HSE06. The tests and other runs of ours that the methods' notes cite mostly used earlier builds of the programs."], "on r²SCAN": ["Aligned by the mean electrostatic potential, HSE06's valence-band top lies 0.21 eV below r²SCAN's, and its conduction-band bottom 0.11 eV above r²SCAN's, whose gap is 0.78 eV with the supercell's settings. Unless it is said below, a deep level stays put while those edges move, so its depth changes by that edge's shift.", "With r²SCAN, VASP also relaxed the states that are stable or nearly so in a larger supercell, of 128 atoms whose images lie 15.7 Å apart, and corrected them likewise. That changed their energies by +0.01 eV at +1, +0.23 eV at 0 and +0.45 eV at −1. In that cell they and the perfect crystal were last relaxed with four k-points in place of one, which by itself changed their energies by up to 0.22 eV. The results include those changes, while the structures and the relaxation that follows a capture are the first cell's. Any other charge takes the change of the nearest one that was repeated. Counting from the valence-band top, the first cell alone gave (+1/0) at 0.25 eV; (0/−1) at 0.69 eV. A still larger cell might move (+1/0), (0/−1) and the formation energy by up to as much again, either way.", "At a charge of −1, it has 4 Ge at 2.34 to 2.37 Å, where Si had 4 Ge at 2.40 Å. At a charge of 0, with one unpaired electron and 49% of the atoms' spin on one Ir, it has 4 Ge at 2.37 Å, where Si had 4 Ge at 2.40 Å. At a charge of +1, it has 4 Ge at 2.39 Å, where Si had 4 Ge at 2.40 Å.", "These energies put the crystal 14 meV per atom above its competing phases of other formulas, which is within the functional's error, so it is taken as level with them, which narrows the chemical potentials' range or fixes them.", "At a charge of +1 the defect can capture an electron from the conduction-band bottom, which frees 0.63 eV. The atoms then move, by 2.8 amu^½ Å in mass-weighted distance, and give 0.15 eV to phonons. By the forces that set off that motion, the phonons' mean energy is 28 meV. Any error in HSE06's gap passes into these energies. This isn't the light of a transition within Ir's own d or f shells, which wasn't calculated. In our tests of an earlier version of this method in GaN, emission peaks were 0.15 to 0.9 eV too low, or 4 to 26% of its gap. In r²SCAN a larger supercell with four k-points makes the relaxation energy 73% lower. If the defect's level is nearly degenerate, those four can hide a real Jahn–Teller distortion, and that cell's value may itself be too low. Neither cell's value is known to be right. This capture's own is the first cell's, so it and the distance, Huang–Rhys factor, barrier and emission that go with it can't be trusted. The zero-phonon line doesn't depend on it.", "Where Ir has a partly filled d or f shell, its levels are less sure, since r²SCAN misplaces such a shell.", "With the Fermi level at the valence-band top, the formation energy is 7.08 eV at a charge of −3. By these runs that charge is never stable, and in a larger cell the defect may not keep it.", "The chemical potentials rest on energies at 0 K in r²SCAN, by our DFT code, of the elements, the host and any competing phases, each relaxed within its symmetry and searched for lower magnetic states in small cells. Those phases were picked from lists of known and predicted crystals by earlier calculations and learned potentials' estimates, so one may have been missed. Unmeasured cells that seem to be only the host with a little of the guest weren't counted."], "on HSE06": ["Our DFT code then relaxed the perfect cell and six of the defect's structures in HSE06, on the same lattice. The perfect cell's atoms hardly moved. The valence-band top is the perfect cell's highest level, moved by HSE06's step from its k-point to the true top, and the gap of 1.1 eV is HSE06's by our DFT code.", "At each structure's end our DFT code searched for a lower electronic state, with the net spin free. The atoms were held in that search, so it can miss a state that is lower only once they have moved. For the states that count it found none more than 0.03 eV lower.", "With r²SCAN, VASP also relaxed the states that are stable or nearly so in a larger supercell, of 128 atoms whose images lie 15.7 Å apart, and corrected them likewise. That changed their energies by +0.01 eV at +1, +0.23 eV at 0 and +0.45 eV at −1. In that cell they and the perfect crystal were last relaxed with four k-points in place of one, which by itself changed their energies by up to 0.22 eV. HSE06 wasn't run in that cell, and its energies at those charges are given the same changes. A still larger cell might move a level by up to as much again, either way. Any other charge takes the change of the nearest one that was repeated.", "As the Fermi level rises through the gap, the defect's charge goes from +1 to 0, then −1. (+1/0) lies 0.42 eV above the valence-band top and 0.67 eV below the conduction-band bottom. (0/−1) lies 0.82 eV above the valence-band top and 0.27 eV below the conduction-band bottom.", "Counting from the valence-band top, the study from r²SCAN's energies, in the same gap, has (+1/0) at 0.46 eV; (0/−1) at 0.91 eV.", "At a charge of −1, it has 4 Ge at 2.34 to 2.37 Å, where Si had 4 Ge at 2.40 Å, and lies 0.3 Å off the site. At a charge of 0, with one unpaired electron and 37% of the atoms' spin on one Ir, it has 4 Ge at 2.39 Å, where Si had 4 Ge at 2.40 Å. At a charge of +1, it has 4 Ge at 2.41 Å, where Si had 4 Ge at 2.40 Å.", "The defect's own relaxation in HSE06 gained 0.01 eV at +1, 0.01 eV at 0, 0.01 eV at −1, 0.01 eV at −2 and 0.01 eV at −3.", "At a charge of +1 the defect can capture an electron from the conduction-band bottom, which frees 0.67 eV. The atoms then move, by 2.8 amu^½ Å in mass-weighted distance, and give 0.18 eV to phonons. By the forces that set off that motion, the phonons' mean energy is 29 meV. Any error in HSE06's gap passes into these energies. This isn't the light of a transition within Ir's own d or f shells, which wasn't calculated. This hybrid's light, as it's calculated here, wasn't checked against measurement. In r²SCAN a larger supercell with four k-points makes the relaxation energy 73% lower. If the defect's level is nearly degenerate, those four can hide a real Jahn–Teller distortion, and that cell's value may itself be too low. Neither cell's value is known to be right. This capture's own is the first cell's, so it and the distance, Huang–Rhys factor, barrier and emission that go with it can't be trusted. The zero-phonon line doesn't depend on it.", "Where Ir has a partly filled d or f shell, its levels are less sure, since its starting structures and spins come from semilocal functionals, and a hybrid too can misplace such a shell."], "on DD-RSH-CAM": ["Our DFT code then relaxed the perfect cell and six of the defect's structures in DD-RSH-CAM, on the same lattice. The perfect cell's atoms hardly moved. The valence-band top is the perfect cell's highest level, moved by DD-RSH-CAM's step from its k-point to the true top, and the gap of 1.0 eV is DD-RSH-CAM's by our DFT code. DD-RSH-CAM's share of exact exchange falls from 100% at short range to 8% at long range, which is the inverse of the crystal's electronic permittivity, and is half way between at 0.4 Å.", "At each structure's end our DFT code searched for a lower electronic state, with the net spin free. The atoms were held in that search, so it can miss a state that is lower only once they have moved. For the states that count it found none more than 0.03 eV lower.", "With r²SCAN, VASP also relaxed the states that are stable or nearly so in a larger supercell, of 128 atoms whose images lie 15.7 Å apart, and corrected them likewise. That changed their energies by +0.01 eV at +1, +0.23 eV at 0 and +0.45 eV at −1. In that cell they and the perfect crystal were last relaxed with four k-points in place of one, which by itself changed their energies by up to 0.22 eV. DD-RSH-CAM wasn't run in that cell, and its energies at those charges are given the same changes. A still larger cell might move a level by up to as much again, either way. Any other charge takes the change of the nearest one that was repeated.", "As the Fermi level rises through the gap, the defect's charge goes from +1 to 0, then −1. (+1/0) lies 0.42 eV above the valence-band top and 0.59 eV below the conduction-band bottom. (0/−1) lies 0.78 eV above the valence-band top and 0.23 eV below the conduction-band bottom.", "Counting from the valence-band top, the study from r²SCAN's energies, in HSE06's gap of 1.1 eV, has (+1/0) at 0.46 eV; (0/−1) at 0.91 eV. That puts (+1/0) 0.63 eV and (0/−1) 0.19 eV below HSE06's conduction-band bottom.", "At a charge of −1, it has 4 Ge at 2.33 to 2.36 Å, where Si had 4 Ge at 2.40 Å, and lies 0.3 Å off the site. At a charge of 0, with one unpaired electron and 36% of the atoms' spin on one Ir, it has 4 Ge at 2.37 Å, where Si had 4 Ge at 2.40 Å. At a charge of +1, it has 4 Ge at 2.40 Å, where Si had 4 Ge at 2.40 Å.", "The defect's own relaxation in DD-RSH-CAM gained 0.00 eV at +1, 0.00 eV at 0, 0.01 eV at −1, 0.01 eV at −2 and 0.02 eV at −3.", "At a charge of +1 the defect can capture an electron from the conduction-band bottom, which frees 0.59 eV. The atoms then move, by 2.9 amu^½ Å in mass-weighted distance, and give 0.17 eV to phonons. By the forces that set off that motion, the phonons' mean energy is 29 meV. Any error in DD-RSH-CAM's gap passes into these energies. This isn't the light of a transition within Ir's own d or f shells, which wasn't calculated. This hybrid's light, as it's calculated here, wasn't checked against measurement. In r²SCAN a larger supercell with four k-points makes the relaxation energy 73% lower. If the defect's level is nearly degenerate, those four can hide a real Jahn–Teller distortion, and that cell's value may itself be too low. Neither cell's value is known to be right. This capture's own is the first cell's, so it and the distance, Huang–Rhys factor, barrier and emission that go with it can't be trusted. The zero-phonon line doesn't depend on it.", "Where Ir has a partly filled d or f shell, its levels are less sure, since its starting structures and spins come from semilocal functionals, and a hybrid too can misplace such a shell."]}, "run_times": ["HSE06 single point, with a search for lower states, in our DFT code, 2 runs (54 atoms): 12 to 16 s each on one H200.", "HSE06 relaxation, with a search for lower states, in our DFT code, 6 runs (54 atoms): 13 to 26 s each on one H200.", "HSE06 band edges of the host in our DFT code (2 atoms): 5 s on 16 vCPUs (AMD EPYC).", "HSE06 relaxation, with a search for lower states, in our DFT code (54 atoms): 23 s on one H100.", "DD-RSH-CAM single point, with a search for lower states, in our DFT code, 2 runs (54 atoms): 16 to 30 s each on one H200.", "DD-RSH-CAM relaxation, with a search for lower states, in our DFT code, 2 runs (54 atoms): 13 to 28 s each on one H100.", "DD-RSH-CAM band edges of the host in our DFT code (2 atoms): 7 s on 16 vCPUs (AMD EPYC).", "DD-RSH-CAM relaxation, with a search for lower states, in our DFT code, 5 runs (54 atoms): 20 to 35 s each on one H200.", "HSE06 relaxation, with a search for lower states, in our DFT code (54 atoms): 349 s on 8 vCPUs (AMD EPYC).", "DD-RSH-CAM relaxation, with a search for lower states, in our DFT code (54 atoms): 1,628 s on 8 vCPUs (Intel Xeon).", "HSE06 single point of a reference in our DFT code, 2 runs (1 to 2 atoms): 7 to 16 s each on 8 vCPUs (AMD EPYC).", "r²SCAN single point, with a search for lower states, in our DFT code, 4 runs (54 atoms): 77 to 134 s each on 8 vCPUs (AMD EPYC, Intel Xeon).", "r²SCAN single point of a reference in our DFT code, 2 runs (1 to 2 atoms): 2 to 5 s each on 8 vCPUs (AMD EPYC).", "G₀W₀ of the host in our DFT code (2 atoms): 24 s on 16 vCPUs (Intel Xeon).", "G₀W₀ of a doped supercell in our DFT code, 2 runs (54 atoms): 99 to 160 s each on 16 vCPUs (Intel Xeon)."]}